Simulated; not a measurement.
{"material": "amorphous Ge₄₈Sb₁₄Te₃₈", "nominal_atomic_percent": {"Ge": 48.0, "Sb": 14.0, "Te": 38.0}, "how_its_cells_were_made": "A learned potential (a NEP) cooled 6 melts of about 100 atoms (starting temperature 1200 K) at 0.7 K/ps, under 0.3 GPa, and another, PET-MAD, annealed them. VASP, in r²SCAN+rVV10 without spin, then relaxed each glass's atoms and volume at 0 K. The melts were cooled under a load, which was chosen to bring six trial glasses near their measured densities. So fast a quench leaves more disorder than a real glass has, and the composition may really crystallise or unmix.", "cells": 6, "density": {"method": "The volume that VASP's r²SCAN+rVV10 gave after the learned potential's quench.", "known_error": "It was about 4% under the measured density in 32 chalcogenide glasses and films.", "g_per_cm3": 5.56}, "thermal_conductivity": {"method": "Calculated by the harmonic theory of Allen and Feldman, in r²SCAN+rVV10 without spin, by our plane-wave PAW DFT code. That relaxed each cell's atoms again at its volume, to 0.003 eV/Å, and found its force constants by perturbation theory, at 300 eV and Γ. They were interpolated to 4×4×4 wavevectors. The long-ranged forces of the Born charges are left out in every cell, where the filled and empty levels at that k-point, which may be a defect's, lie within 0.5 eV, and the levels there are smeared by 0.05 eV. A mode's diffusivity sums its couplings to the others by the heat flux, and we gave that sum's delta function a Gaussian's standard deviation of 0.34 to 0.36 meV, which is four spacings of the lower half of the modes. The modes have Bose–Einstein statistics, and the structure is frozen at every temperature. Anharmonicity, the long free paths of sound waves, any electrons' heat and a film's interfaces are left out.", "known_error": "It usually reads low, and it failed its check on changes. For about 35 chalcogenide glasses and films at room temperature, it gave a median of about 0.75 of the measured value, and 0.6 to 1.15 for eight in ten. Most bulk selenides read about 0.7, as did Ge₂Sb₂Te₅, the best-measured film, while one laboratory's films and two Te-rich glasses mostly read high. It followed the changes among bulk Ge–Ga–Se glasses, but among like tellurides it did worse than assuming none. Other temperatures are unchecked, and many such glasses soften or crystallise below 600 K.", "numerical_tests": "In tests on about ten chalcogenide cells, another k-point moved the value at 300 K by up to 4%, and the recommended 500 eV by about 1% at most. Leaving out the Born charges' forces lowered it by 2 to 6%. VASP's force constants, with our own sum, gave 7% more in one cell. Twice the atoms moved GeSe₂'s by −1 ± 3%.", "cautions": ["Some of these results are doubtful; see the notes after them."], "at_300_k_w_per_m_k": 0.169, "its_standard_error_over_the_cells": 0.002, "by_cell_at_300_k_w_per_m_k": {"1": 0.18, "2": 0.17, "3": 0.168, "4": 0.163, "5": 0.167, "6": 0.165}, "thermal_diffusivity_at_300_k_mm2_per_s": 0.127, "by_temperature_w_per_m_k": {"100 K": 0.156, "150 K": 0.164, "200 K": 0.167, "250 K": 0.168, "300 K": 0.169, "400 K": 0.17, "500 K": 0.17, "600 K": 0.17}, "notes_on_the_results": {"cautions": ["In cell 5, some interpolated modes away from Γ are imaginary, and are left out."]}}, "minimum_thermal_conductivity": {"method": "Cahill and Pohl's formula, for comparison, with the speeds of sound from Voigt's averages of VASP's r²SCAN+rVV10 elastic constants. For those a learned potential proposed how the ions follow a strain.", "known_error": "It reads high. For about 35 chalcogenides, the value at 300 K was a median 1.3 times the measured one, and 1.1 to 2.1 for eight in ten. Such cells' Young's moduli average about 14% under the measured ones, so the speeds are probably a little low.", "longitudinal_and_transverse_speeds_km_per_s": [2.8, 1.56], "at_300_k_w_per_m_k": 0.33, "at_high_temperature_w_per_m_k": 0.34}, "thermodynamics": {"method": "Our harmonic sums over the same r²SCAN+rVV10 modes of our DFT code, at constant volume.", "known_error": "They weren't checked against measurements. They leave out anharmonicity, expansion, the glass transition and the configurational entropy.", "heat_capacity_j_per_g_k": {"100 K": 0.188, "150 K": 0.216, "200 K": 0.229, "250 K": 0.236, "300 K": 0.239, "400 K": 0.243, "500 K": 0.245, "600 K": 0.246}, "vibrational_entropy_at_300_k_j_per_k_and_mole_of_atoms": 43.9, "zero_point_energy_mev_per_atom": 22.7}, "vibrations": {"method": "Our sums over the same harmonic r²SCAN+rVV10 modes and Allen–Feldman diffusivities of our DFT code, with the cells pooled. A participation ratio is 1 where all atoms share a mode's energy equally.", "known_error": "They weren't checked against measurements. In four cells of various glasses, VASP's wavenumbers agreed within about 5 cm⁻¹ (root mean square). So small a cell describes the lowest band poorly, and overstates a localised mode's participation ratio.", "columns": ["per cent of the modes", "their mean diffusivity in mm²/s", "per cent of the conductivity at 300 K", "their mean participation ratio at Γ"], "by_wavenumber_per_cm": {"0 to 20": [1.6, 0.65, 8.7, 0.27], "20 to 40": [8.6, 0.313, 22.0, 0.41], "40 to 60": [14.0, 0.227, 25.9, 0.45], "60 to 80": [14.7, 0.177, 21.1, 0.48], "80 to 100": [9.9, 0.114, 9.2, 0.38], "100 to 120": [5.1, 0.068, 2.8, 0.27], "120 to 140": [6.3, 0.058, 2.9, 0.24], "140 to 160": [7.0, 0.044, 2.4, 0.22], "160 to 180": [7.5, 0.031, 1.8, 0.17], "180 to 200": [7.1, 0.025, 1.3, 0.15], "200 to 220": [6.5, 0.02, 1.0, 0.12], "220 to 240": [4.9, 0.015, 0.5, 0.09], "240 to 260": [3.8, 0.01, 0.3, 0.09], "260 to 280": [2.4, 0.009, 0.1, 0.07], "280 to 300": [0.5, 0.001, 0.0, 0.04]}}, "run_times": ["r²SCAN+rVV10 relaxation, perturbation theory and Allen–Feldman sums in our DFT code, 6 runs (100 atoms): 866 to 1,002 s each on 16 vCPUs (AMD EPYC)."]}